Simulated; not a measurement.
{"formula": "RuGa2", "space_group": "Fddd", "property": "relaxed structure and ground state", "method": {"name": "PBE0", "program": "dft", "in_general": "The crystal is relaxed with density functional theory in a plane-wave PAW code, using PBE0, a hybrid functional with a quarter of exact exchange, with spin. DFT starts from a learned potential's guess (PET-MAD or PET-OMat) where that lies near the starting structure, and from the starting structure too where the guess goes far. A few collinear magnetic orders are tried wherever a moment survives, and the relaxation keeps the starting symmetry unless such an order lowers it. All this is at 0 K, for perfectly ordered crystals, without zero-point energy, spin–orbit coupling, a Hubbard U or long-range dispersion forces. Here r²SCAN relaxes each crystal first and searches its magnetic orders. PBE0 then relaxes it again on a coarser k-mesh, and its energy is corrected to the usual mesh by the change that r²SCAN shows between the two. In HSE06, where we tested it, that leaves an error of about 2 meV per atom in an insulator, and up to 20 in a metal. Where both functionals give a crystal no moments and a gap of over 0.15 eV, and r²SCAN shows that the coarser mesh displaces its structure, that is corrected in the same way.", "caveats": ["Here k is in the reciprocal axes of the conventional cell. PBE0 is meant for wide gaps. In our tests, those that it put under 5 eV were 0.5 eV too wide on average, though ZnO's and AgCl's were a little too narrow."]}, "values": {"volume_Å3_per_atom": 13.93, "density_g_per_cm3": 9.56, "formation_energy_eV_per_atom": -0.6, "band_gap_eV": 1.21, "least_direct_gap_eV": 2.1, "magnetic_order": "none"}, "structure": {"origin_choice": 2, "cell": {"a": 4.721, "b": 8.162, "c": 8.674}, "sites": [["Ru", "8a", 0.125, 0.125, 0.125], ["Ga", "16f", 0.125, 0.455, 0.125]], "relaxed_in": "PBE0", "starting_structure": "a calculated one from the Materials Project", "before_relaxation": {"space_group": "Fddd", "origin_choice": 2, "cell": {"a": 4.727, "b": 8.189, "c": 8.69}, "sites": [["Ru", "8a", 0.125, 0.125, 0.125], ["Ga", "16f", 0.125, 0.4559, 0.125]]}}, "notes_on_the_results": {"notes": ["Relaxed RuGa₂: space group Fddd, 6 atoms in the primitive cell, 13.93 Å³ per atom, 9.56 g/cm³", "Neighbours: Ru has 10 Ga (4 at 2.55, 2 at 2.69 and 4 at 2.74 Å) and 4 Ru at 3.20 Å. Ga has 5 Ru (2 at 2.55, 1 at 2.69 and 2 at 2.74 Å) and 5 Ga (2 at 2.58, 2 at 2.70 and 1 at 2.78 Å).", "Formation energy: −0.600 eV per atom, from hcp Ru (space group P6_3/mmc) and α-Ga (space group Cmce).", "Magnetism: no moments. No lower state with moments came from a search in r²SCAN, or from a start with high spins in PBE0.", "r²SCAN had relaxed the crystal to 14.00 Å³ per atom.", "Band gap (PBE0): 1.21 eV, indirect, from Γ to a point near k = (0.67, 0, 0). The least direct gap is 2.10 eV, at a point near k = (0, 0, 0.56). On this structure r²SCAN's gap is 0.25 eV, and its least direct gap is 1.15 eV. Here k is in the reciprocal axes of the conventional cell. PBE0 is meant for wide gaps. In our tests, those that it put under 5 eV were 0.5 eV too wide on average, though ZnO's and AgCl's were a little too narrow."]}, "run_times": {"this_calculation": ["r²SCAN single point, 6 runs (6 atoms): from 3 s (5×5×5 k-mesh) to 8 s (8×8×8 k-mesh) on 4 vCPUs (AMD EPYC), summing to 35 s.", "r²SCAN relaxation (6 atoms, 6×6×6 k-mesh, 6 steps): 10 s on 4 vCPUs (AMD EPYC).", "PBE0 single point, 3 runs (6 atoms): from 7 s (5×5×5 k-mesh) to 12 s (5×5×5 k-mesh, spin-polarised) on 16 vCPUs, summing to 29 s.", "PBE0 single point (6 atoms, 5×5×5 k-mesh, spin-polarised): 66 s on 16 vCPUs (Intel Xeon).", "PBE0 relaxation (6 atoms, 5×5×5 k-mesh, 5 steps): 18 s on 16 vCPUs (AMD EPYC).", "r²SCAN single point with band energies, 3 runs (6 atoms, 256 k-points): from 5 s (bands at 31 k-points) to 9 s (bands at 259 k-points) on 4 vCPUs (AMD EPYC), summing to 20 s.", "PBE0 single point with band energies (6 atoms, 180 k-points, bands at 6 k-points): 23 s on 16 vCPUs (AMD EPYC).", "Together these used 41 vCPU-minutes."]}}